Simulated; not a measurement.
{"series": "direct exchange between the top two layers, as the crystal changes (dopant: Bi; face: (001)-2×1; cover: none)", "what_changes": "the crystal", "about": "These values are gathered from the members' own records, and the series may have further members that aren't given here. A pair of members is compared in the methods that have both. The methods disagree on it if two put it in opposite orders, each by more than any stated margin, and it's otherwise too close to tell if one is within that margin. Signs are counted likewise. A percentage is null where the mean size is within the margin. Agreement between methods doesn't show that they're right.", "quantities": [{"quantity": "the barrier from the lowest earlier minimum on the surface to the saddle, in eV", "methods_and_checks": ["Plane-wave PAW DFT on slabs in the DFT code, with no zero-point terms. A learned potential proposed the structures, r²SCAN+rVV10 converged them, and any other method is a single point on those. This sort of step hasn't been checked against measurements. Where 17 of our saddles' energies from the gas were set against experiments, mostly for small molecules on silicon and metals, r²SCAN+rVV10 was off by 0.38 eV on average (70% of their mean size), and too low in 16. On the same structures the error was 0.30 eV (55%) in rev-vdW-DF2, 0.28 eV (51%) in RPBE. RPBE has no dispersion term, so can put a state that dispersion binds, as it does a large adsorbed molecule, far too high. The methods' agreement is therefore also counted without it."], "members": [{"member": "Ge", "note": "Its own record lists a doubt. ", "r²SCAN+rVV10": 0.79, "HSE06-D3(BJ)": 0.96, "rev-vdW-DF2": 0.58, "RPBE": 0.61}, {"member": "Si", "r²SCAN+rVV10": 0.71, "HSE06-D3(BJ)": 0.84, "rev-vdW-DF2": 0.57, "RPBE": 0.52}], "agreement": {"margin": 0.03, "all methods but RPBE": {"on_each_member's_sign": {"agree": 2, "disagree": 0}, "on_each_pair's_order": {"agree": 0, "disagree": 0, "too_close_to_tell": 1}}, "all methods": {"on_each_member's_sign": {"agree": 2, "disagree": 0}, "on_each_pair's_order": {"agree": 0, "disagree": 0, "too_close_to_tell": 1}}, "HSE06-D3(BJ) against r²SCAN+rVV10": {"on_each_member's_sign": {"agree": 2, "disagree": 0}, "on_each_pair's_order": {"agree": 1, "disagree": 0}, "mean_difference": 0.15, "mean_absolute_difference_as_percent_of_the_mean_size": 20.0, "mean_absolute_difference_in_changes_between_members_as_percent_of_their_mean_size": 50.0}, "rev-vdW-DF2 against r²SCAN+rVV10": {"on_each_member's_sign": {"agree": 2, "disagree": 0}, "on_each_pair's_order": {"agree": 0, "disagree": 0, "too_close_to_tell": 1}, "mean_difference": -0.175, "mean_absolute_difference_as_percent_of_the_mean_size": 23.3, "mean_absolute_difference_in_changes_between_members_as_percent_of_their_mean_size": 87.5}, "RPBE against r²SCAN+rVV10": {"on_each_member's_sign": {"agree": 2, "disagree": 0}, "on_each_pair's_order": {"agree": 1, "disagree": 0}, "mean_difference": -0.185, "mean_absolute_difference_as_percent_of_the_mean_size": 24.7, "mean_absolute_difference_in_changes_between_members_as_percent_of_their_mean_size": 12.5}}}, {"quantity": "the largest rise on the whole way from the reactants to the products, any desorption included, in eV", "methods_and_checks": ["Plane-wave PAW DFT on slabs in the DFT code, with no zero-point terms. A learned potential proposed the structures, r²SCAN+rVV10 converged them, and any other method is a single point on those. This sort of step hasn't been checked against measurements. Where 17 of our saddles' energies from the gas were set against experiments, mostly for small molecules on silicon and metals, r²SCAN+rVV10 was off by 0.38 eV on average (70% of their mean size), and too low in 16. On the same structures the error was 0.30 eV (55%) in rev-vdW-DF2, 0.28 eV (51%) in RPBE. RPBE has no dispersion term, so can put a state that dispersion binds, as it does a large adsorbed molecule, far too high. The methods' agreement is therefore also counted without it."], "members": [{"member": "Ge", "note": "Its own record lists a doubt. ", "r²SCAN+rVV10": 0.79, "HSE06-D3(BJ)": 0.96, "rev-vdW-DF2": 0.58, "RPBE": 0.61}, {"member": "Si", "r²SCAN+rVV10": 0.71, "HSE06-D3(BJ)": 0.84, "rev-vdW-DF2": 0.57, "RPBE": 0.52}], "agreement": {"margin": 0.03, "all methods but RPBE": {"on_each_member's_sign": {"agree": 2, "disagree": 0}, "on_each_pair's_order": {"agree": 0, "disagree": 0, "too_close_to_tell": 1}}, "all methods": {"on_each_member's_sign": {"agree": 2, "disagree": 0}, "on_each_pair's_order": {"agree": 0, "disagree": 0, "too_close_to_tell": 1}}, "HSE06-D3(BJ) against r²SCAN+rVV10": {"on_each_member's_sign": {"agree": 2, "disagree": 0}, "on_each_pair's_order": {"agree": 1, "disagree": 0}, "mean_difference": 0.15, "mean_absolute_difference_as_percent_of_the_mean_size": 20.0, "mean_absolute_difference_in_changes_between_members_as_percent_of_their_mean_size": 50.0}, "rev-vdW-DF2 against r²SCAN+rVV10": {"on_each_member's_sign": {"agree": 2, "disagree": 0}, "on_each_pair's_order": {"agree": 0, "disagree": 0, "too_close_to_tell": 1}, "mean_difference": -0.175, "mean_absolute_difference_as_percent_of_the_mean_size": 23.3, "mean_absolute_difference_in_changes_between_members_as_percent_of_their_mean_size": 87.5}, "RPBE against r²SCAN+rVV10": {"on_each_member's_sign": {"agree": 2, "disagree": 0}, "on_each_pair's_order": {"agree": 1, "disagree": 0}, "mean_difference": -0.185, "mean_absolute_difference_as_percent_of_the_mean_size": 24.7, "mean_absolute_difference_in_changes_between_members_as_percent_of_their_mean_size": 12.5}}}, {"quantity": "the reaction energy, in eV", "methods_and_checks": ["Plane-wave PAW DFT on slabs in the DFT code, with no zero-point terms. A learned potential proposed the structures, r²SCAN+rVV10 converged them, and any other method is a single point on those. This sort of step hasn't been checked against measurements. Where 17 of our saddles' energies from the gas were set against experiments, mostly for small molecules on silicon and metals, r²SCAN+rVV10 was off by 0.38 eV on average (70% of their mean size), and too low in 16. On the same structures the error was 0.30 eV (55%) in rev-vdW-DF2, 0.28 eV (51%) in RPBE. RPBE has no dispersion term, so can put a state that dispersion binds, as it does a large adsorbed molecule, far too high. The methods' agreement is therefore also counted without it."], "members": [{"member": "Ge", "note": "Its own record lists a doubt.", "r²SCAN+rVV10": -1.02, "HSE06-D3(BJ)": -0.96, "rev-vdW-DF2": -0.85, "RPBE": -0.89}, {"member": "Si", "note": "The program warned of one of its states in HSE06-D3(BJ).", "r²SCAN+rVV10": -1.61, "HSE06-D3(BJ)": -1.55, "rev-vdW-DF2": -1.43, "RPBE": -1.49}], "agreement": {"margin": 0.03, "all methods but RPBE": {"on_each_member's_sign": {"agree": 2, "disagree": 0}, "on_each_pair's_order": {"agree": 1, "disagree": 0}}, "all methods": {"on_each_member's_sign": {"agree": 2, "disagree": 0}, "on_each_pair's_order": {"agree": 1, "disagree": 0}}, "HSE06-D3(BJ) against r²SCAN+rVV10": {"on_each_member's_sign": {"agree": 2, "disagree": 0}, "on_each_pair's_order": {"agree": 1, "disagree": 0}, "mean_difference": 0.06, "mean_absolute_difference_as_percent_of_the_mean_size": 4.6, "mean_absolute_difference_in_changes_between_members_as_percent_of_their_mean_size": 0.0}, "rev-vdW-DF2 against r²SCAN+rVV10": {"on_each_member's_sign": {"agree": 2, "disagree": 0}, "on_each_pair's_order": {"agree": 1, "disagree": 0}, "mean_difference": 0.175, "mean_absolute_difference_as_percent_of_the_mean_size": 13.3, "mean_absolute_difference_in_changes_between_members_as_percent_of_their_mean_size": 1.7}, "RPBE against r²SCAN+rVV10": {"on_each_member's_sign": {"agree": 2, "disagree": 0}, "on_each_pair's_order": {"agree": 1, "disagree": 0}, "mean_difference": 0.125, "mean_absolute_difference_as_percent_of_the_mean_size": 9.5, "mean_absolute_difference_in_changes_between_members_as_percent_of_their_mean_size": 1.7}}}]}